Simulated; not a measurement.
{"formula": "Sr2MnTiO6", "space_group": "Fm-3m", "property": "lattice thermal conductivity", "of": {"temperature_K": 300}, "method": {"name": "the phonons' Boltzmann equation with three-phonon, four-phonon and isotope scattering but none by spins, and wave-like tunnelling between branches, on forces from r²SCAN+U", "program": "The DFT code, phono3py 4.13 and FourPhonon 1.3, with our own scripts for the force constants", "known_error": "In our test of r²SCAN near 300 K on 44 crystals that are bonded in three dimensions, it lay typically 13% above single crystals' measured values and 50% above polycrystals', and one in ten was off by a factor of 2. None of those was a metal or a magnet, or held hydrogen."}, "notes": ["The conductivity is a mean over directions, for the perfect lattice as it is at 0 K, whether or not that survives to this temperature.", "The force constants were fitted to the forces in 26 randomly displaced supercells, with Born charges found by perturbation theory with PBEsol+U, on the crystal as relaxed in that, with a U of 3.9 eV on Mn.", "The strongest bonds set the cubic forces' share, which says little of a loosely held atom.", "The carriers' medians are weighted by the heat that each mode carries, and that of the free path needn't be the product of the other two. These medians follow whichever modes still carry the heat, so more scattering can raise them.", "Branches are counted from the lowest at each wavevector.", "The phonons' mesh has 729 wavevectors, and a listed mode's share of the heat is that of all its equivalent wavevectors together. The modes nearest Γ also stand for the longer waves that the mesh misses, so their shares, and those of the lowest frequencies, depend on the mesh.", "Tunnelling between branches is in the conductivity, and is left out of the shares of the heat and of the medians.", "The crystal is taken as perfectly ordered, and any mixing of its elements on one kind of site, as in a solid solution, would usually lower the conductivity, and greatly if their masses differ widely.", "The heat capacity and the diffusivity too are the vibrations' alone.", "Wavevectors q are in the reciprocal axes of the conventional cell.", "The remaining notes are on the crystal's structure and ground state.", "In our tests on oxides, the gap in r²SCAN with a U missed measured ones by 0.5 eV on average, and was about as often too wide as too narrow.", "r²SCAN+U can choose the wrong magnetic order, or give one to a crystal that really has none."], "caution": "The crystal's structure or ground state is in some doubt; see the notes after the results.", "values": {"conductivity_W_per_m_K": 10, "isotopically_pure_conductivity_W_per_m_K": 10, "conductivity_in_100_nm_grains_W_per_m_K": 8.1, "frequency_below_which_heat_is_carried_in_100_nm_grains_cm-1": {"50%": 179, "90%": 379}, "percent_of_heat_by_the_lowest_three_branches_in_100_nm_grains": 31, "lattice_thermal_diffusivity_mm2_per_s": 3.6, "isochoric_heat_capacity_MJ_per_m3_K": 2.86, "heat_carriers": {"median_free_path_nm": 6.2, "median_speed_km_per_s": 4.2, "median_lifetime_ps": 2.0, "percent_of_heat_capacity_that_carries_half_the_heat": 5.1}, "frequency_below_which_heat_is_carried_cm-1": {"50%": 138, "90%": 360}, "percent_of_heat_by_frequency_cm-1": {"0 to 50": 11, "50 to 100": 26, "100 to 150": 15, "150 to 200": 14, "200 to 250": 10, "250 to 300": 6, "300 to 350": 6, "350 to 400": 8, "over 400": 5}, "percent_of_heat_by_branch": {"1": 13, "2": 13, "3": 18, "4": 4, "5": 1, "6": 2, "7 to 30": 49}, "modes_that_carry_the_most_heat": [{"branch": 3, "at": "q = (1/9, 1/9, 1/9)", "equivalent_wavevectors": 8, "frequency_cm-1": 65, "speed_km_per_s": 7.5, "lifetime_ps": 22, "percent_of_heat": 9.3}, {"branch": 3, "at": "q = (2/9, 0, 0)", "equivalent_wavevectors": 6, "frequency_cm-1": 72, "speed_km_per_s": 7.0, "lifetime_ps": 16, "percent_of_heat": 4.2}, {"branch": 1, "at": "q = (1/9, 1/9, 1/9)", "equivalent_wavevectors": 8, "frequency_cm-1": 38, "speed_km_per_s": 4.3, "lifetime_ps": 20, "percent_of_heat": 2.9}, {"branch": 2, "at": "q = (1/9, 1/9, 1/9)", "equivalent_wavevectors": 8, "frequency_cm-1": 38, "speed_km_per_s": 4.3, "lifetime_ps": 20, "percent_of_heat": 2.9}, {"branch": 2, "at": "q = (2/9, 0, 0)", "equivalent_wavevectors": 6, "frequency_cm-1": 46, "speed_km_per_s": 4.5, "lifetime_ps": 23, "percent_of_heat": 2.5}, {"branch": 1, "at": "q = (2/9, 0, 0)", "equivalent_wavevectors": 6, "frequency_cm-1": 46, "speed_km_per_s": 4.5, "lifetime_ps": 23, "percent_of_heat": 2.5}, {"branch": 3, "at": "q = (2/9, 2/9, 0)", "equivalent_wavevectors": 12, "frequency_cm-1": 100, "speed_km_per_s": 6.1, "lifetime_ps": 7.1, "percent_of_heat": 2.4}, {"branch": 4, "at": "q = (1/3, 1/9, 1/9)", "equivalent_wavevectors": 24, "frequency_cm-1": 113, "speed_km_per_s": 5.3, "lifetime_ps": 4.5, "percent_of_heat": 2.1}], "heat_capacity_weighted_anharmonic_linewidth_percent_of_frequency": 2.2, "cubic_forces_at_classical_thermal_displacements_percent_of_harmonic": 14, "four_phonon_percent_of_heat_carrying_phonons_scattering": 13, "tunnelling_percent_of_conductivity": 7}, "structure": {"cell": {"a": 7.702}, "sites": [["Sr", "8c", 0.25, 0.25, 0.25], ["Mn", "4a", 0, 0, 0], ["Ti", "4b", 0.5, 0.5, 0.5], ["O", "24e", 0.2465, 0, 0]], "relaxed_in": "r²SCAN+U (U = 1.7 eV on Mn and 1.4 eV on Ti)", "starting_structure": "a calculated one from the Materials Project"}, "ground_state": {"method": "r²SCAN+U", "program": "dft", "energy_above_hull_meV_per_atom": 0, "magnetic_order": "antiferromagnetic"}, "notes_on_the_results": {"notes": ["The forces are those of the antiferromagnetic state that was calculated, at 0 K. Its spins then have less symmetry than the crystal, so the fit averages the force constants over their domains, and misses the harmonic forces by 1.4%. Heat that the spins carry is left out, and so is their scattering of phonons. That scattering would lower the lattice's part, above all where the spins are disordered. In our test at 300 K, MnF₂, MnO and MnTe, and NiO and Fe₂O₃ with a U, came out at 0.7 to 1.4 times their measured conductivities, but Cr₂O₃ at 3.4 times.", "The conductivity would be 15% higher without four-phonon scattering, and 2% lower in the relaxation-time approximation.", "Our own correction for the longest sound waves, which phono3py's mesh samples poorly, gives 10% of the conductivity.", "The grains' walls are taken to scatter every phonon. The conductivity in grains includes 0.76 W/(m K) of tunnelling, which was calculated again with the walls' scattering added to the modes' widths.", "Tunnelling isn't calculated again for the mean values without four-phonon scattering and with one isotope of each element, but is held at 0.76 W/(m K).", "By the fitted force constants, the lowest optical mode at Γ is 72 cm⁻¹, with 100% of its kinetic energy on O; and the lowest mode of the waves that double the cell, at X, is 107 cm⁻¹, moving the atoms mostly across the wavevector, with 100% of its kinetic energy on O. A mode can be low because its atoms are heavy, so these shares needn't show which atom is held most loosely.", "A separate calculation of its harmonic spectrum, by frozen waves, found no imaginary mode at its own wavevectors.", "The remaining notes are on the crystal's structure and ground state.", "In rougher runs, whose k-points may differ, another magnetic order lies only 1.3 meV per Mn above the one that is given, and has a gap in r²SCAN+U that is about 0.5 eV wider."]}, "run_times": {"this_property": ["Drawing of randomly displaced supercells: 1 s on 4 vCPUs (AMD EPYC).", "r²SCAN+U single point, 30 runs (spin-polarised): from 23 s (60 atoms, 12 k-points) to 1.8 min (100 atoms, 18 k-points) on 16 vCPUs (AMD EPYC), summing to 24 min.", "PBEsol+U single point, 2 runs (20 atoms, spin-polarised): 10 s (36 k-points) and 18 s (245 k-points) on 4 vCPUs (AMD EPYC).", "PBEsol+U relaxation (20 atoms, 36 k-points, spin-polarised, 5 steps): 19 s on 4 vCPUs (AMD EPYC).", "PBEsol+U single point with band energies (20 atoms, 245 k-points, bands at 39 k-points, spin-polarised): 12 s on 16 vCPUs (AMD EPYC).", "PBEsol+U single point with band energies (20 atoms, 245 k-points, bands at 6 k-points, spin-polarised): 23 s on 4 vCPUs (AMD EPYC).", "PBEsol+U DFPT permittivity and Born charges with their ground state (20 atoms, 96 k-points, 245-point k-mesh for the density and further k-points of its own for the field's response, spin-polarised): 99 s on 16 vCPUs (AMD EPYC).", "phono3py and FourPhonon, phonon Boltzmann transport with three-phonon scattering and randomly sampled four-phonon processes, after a fit of force constants to given forces (10 atoms, 729 three-phonon q-points): 54 s on 16 vCPUs (AMD EPYC).", "Together these used 7.1 vCPU-hours."]}}